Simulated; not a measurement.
{"formula": "Sr3Ta6Si4O26", "space_group": "P-62m", "property": "point defect", "of": {"defect": "interstitial H"}, "method": {"name": "HSE06 supercell at one k-point, with the atoms held where r²SCAN left them after a search in PBEsol, and corrected for its size", "program": "VASP 6.6.1, with our DFT code for the band gap and the permittivities, and pydefect 0.10.1 for the correction", "known_error": "Hydrogen's levels were 0.09 eV from measured ones on average in eight semiconductors, though in wide gaps it came out deep where a shallow state is also seen."}, "notes": ["Charges from +1 to −1 were calculated, in a supercell of 117 atoms whose images lie 11.7 Å apart. There, at one mean-value k-point, away from Γ, VASP relaxed eleven defect structures with PBEsol, and then, with r²SCAN, the best at each charge that the defect held. A relaxation stops, often at its first step in the second functional, once it is predicted to gain under 4 meV more in the first or 8 meV in the second, and that gain is counted. One that runs out of steps may have up to 50 meV left. The size correction (after Kumagai and Oba) uses a static permittivity of 30 to 71 by axis.", "Only its likeliest places were calculated, so a lower one may have been missed. Only the nearest neighbours are listed, so longer bonds may be left out.", "In such a compound of Ta, HSE06's gap may be too wide as well as too narrow, and the levels' depths err with it.", "The remaining notes are on the crystal's structure and ground state.", "In a wide-gap oxide of Ti, V, Nb, Ta, Mo or W, the gap in r²SCAN is typically 0 to 15% below the measured edge of absorption, by our tests."], "values": {"host_band_gap_eV": 4.71, "stable_charges": [1, -1], "transition_levels": [{"charges": "+1/-1", "above_valence_band_eV": 4.41, "below_conduction_band_eV": 0.3}]}, "structure": {"cell": {"a": 8.932, "c": 7.633}, "sites": [["Sr", "3f", 0.3993, 0, 0], ["Ta", "6i", 0.7616, 0, 0.255], ["Si", "4h", "1/3", "2/3", 0.2891], ["O", "2d", "1/3", "2/3", 0.5], ["O", "3f", 0.7848, 0, 0], ["O", "3g", 0.713, 0, 0.5], ["O", "6i", 0.187, 0, 0.2713], ["O", "12l", 0.1774, 0.6868, 0.2061]], "relaxed_in": "r²SCAN", "starting_structure": "a measured one from the Crystallography Open Database"}, "ground_state": {"method": "r²SCAN", "program": "our DFT code", "energy_above_hull_meV_per_atom": 5, "magnetic_order": "none"}, "notes_on_the_results": {"notes": ["VASP then ran HSE06 on four of the defect's structures and on the perfect cell, with the atoms held. Those are the states that were stable in r²SCAN or might become so, and the hybrid hasn't tested any other charge. The valence-band top is the perfect cell's highest level, moved by r²SCAN's step from its k-point to the true top, and the gap of 4.7 eV is HSE06's by our DFT code. These values leave out spin–orbit coupling, which narrows the ground state's gap by 0.04 eV.", "As the Fermi level rises through the gap, the defect's charge goes from +1 to −1. (+1/−1) lies 4.41 eV above the valence-band top and 0.30 eV below the conduction-band bottom. It takes more than one electron at once (negative U), and there the charge 0 lies 0.29 eV higher by a hydrogen-like estimate.", "Counting from the valence-band top, the study from r²SCAN's energies, in the same gap, has (+1/−1) at 4.31 eV.", "At a charge of +1, it has 1 O at 0.98 Å. At a charge of −1, it has 3 Ta at 2.02 Å and 3 O at 2.14 Å."]}, "run_times": {"this_property": ["Our DFT code, HSE06 single point (39 atoms, 3×3×3 k-mesh): 2.5 min on 16 vCPUs (AMD EPYC).", "Our DFT code, r²SCAN single point with band energies (39 atoms, 4×4×4 k-mesh, bands at 4 k-points): 16 s on 16 vCPUs (AMD EPYC).", "Our DFT code, r²SCAN DFPT Γ-point phonons, permittivity and Born charges with their ground state (39 atoms, 3×3×3 k-mesh, further k-points of its own for the field's response): 2.7 min on 16 vCPUs (AMD EPYC).", "pydefect, finite-size charge corrections, 17 runs: 2 to 5 s each on 4 vCPUs (AMD EPYC), summing to 53 s.", "Its runs, timed or not, include those on the perfect crystal, and the semilocal search for the defect's structures."]}}